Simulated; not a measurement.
{"formula": "Sc10Ge6C", "space_group": "P-31m", "property": "surface energy and work function", "of": {"face": "(1 0 -1 0)", "termination": "2 Ge, with 2 Sc at 0.45 Å beneath it as cut"}, "method": {"name": "r²SCAN on a slab", "program": "dft", "known_error": "In our r²SCAN tests, work functions were 0.2 eV too low on average and up to 0.7 (37 faces of 16 crystals), and five elements' mean surface energies within 21% of measurement; compounds' are untested."}, "notes": ["The surface stress is rough: in our test on one face of a metal, it went from 0.8 to 1.9 N/m with the mesh and the thickness.", "The cut breaks 25.5 Sc–Ge (2.84 to 2.94 Å) and 17.0 Sc–Sc (3.41 to 3.52 Å) bonds per nm², for the two new faces together.", "The slab is bare and stoichiometric. A learned potential (PET-OMat) chose its cut and starting positions, from which r²SCAN relaxed it. A reconstruction may have been missed, and no other thickness was tried."], "structure": {"cell": {"a": 7.945, "c": 5.927}, "sites": [["Sc", "2c", "1/3", "2/3", 0], ["Sc", "2d", "1/3", "2/3", 0.5], ["Sc", "6k", 0.232, 0, 0.2276], ["Ge", "6k", 0.3988, 0, 0.7515], ["C", "1a", 0, 0, 0]], "relaxed_in": "r²SCAN", "starting_structure": "a guess, made by putting other elements into another crystal's structure, and relaxing or resizing it with learned potentials", "slab": {"atoms": 34, "thickness_A": 13.8, "surface_cell": {"a": 5.93, "b": 7.94, "gamma": 90.0}}}, "values": {"surface_energy_J_per_m2": 1.51, "work_function_eV": 4.74, "tensile_surface_stress_averaged_over_directions_N_per_m": 0.8, "outer_atoms_move_out_from_slab_middle_A": {"Ge": -0.04}}, "ground_state": {"method": "r²SCAN", "program": "dft", "energy_above_hull_meV_per_atom": 0, "magnetic_order": "none"}, "run_times": {"this_property": ["The learned potential PET-OMat, first guess at the structure, which DFT may not use (17 atoms): 12 s on 4 vCPUs (Intel Xeon).", "The learned potential PET-OMat, screening and relaxations of candidate slabs, 3 runs (at most 112 atoms): from 54 s (1 face) to 2.5 min (13 faces) on 16 vCPUs, summing to 4.9 min.", "r²SCAN relaxation in a fixed cell, 5 runs (cell with vacuum): from 14 s (34 atoms, 25 k-points, 5 steps) to 3.7 min (51 atoms, 20 k-points, 6 steps) on 16 vCPUs, summing to 6.1 min.", "r²SCAN single point, 8 runs: from 17 s (34 atoms, 49 k-points, cell with vacuum) to 1.9 min (51 atoms, 42 k-points, cell with vacuum) on 16 vCPUs, summing to 7.8 min.", "Together these used 5.0 vCPU-hours.", "These runs were for 5 cuts of its faces together."]}}